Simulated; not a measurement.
{"formula": "Nd2(C3H2O6)3·6H2O", "space_group": "R32", "property": "phonon spectrum", "method": {"name": "harmonic phonons by finite displacements in r²SCAN+rVV10", "program": "Our DFT code for the forces and phonopy 4.13 for the dynamical matrices, with our own scripts for the force constants, their interpolation and the sums", "known_error": "In our tests of r²SCAN on insulators without moments, the highest optical frequency at Γ, without any longitudinal shift, was typically 1.3% from the measured one (91 crystals) and the entropy at 298 K 1.2% (62), with nine in ten within about 6 and 4%, but one soft polar mode was 30% too low. Those tests had phonopy's usual interpolation, and not this one, which hasn't been tested against measurement. It's least sure for the softest sound waves, which it can make too stiff or too soft, and so for the displacements, above all in layers, chains or molecules."}, "notes": ["The force constants are from frozen waves at 4 distinct wavevectors, on a superlattice that is at least 17 Å across.", "The LO–TO splitting is from Born charges and ε∞ found by perturbation theory in our DFT code with r²SCAN.", "The optical frequencies at Γ are without the shift of the longitudinal modes.", "The sums over the modes are given whether or not the crystal survives to each temperature, and leave out anharmonicity and thermal expansion.", "The sums also lack the part of the 4f electrons that are held in the core.", "An instability between the calculated wavevectors could be missed, as could a weak one to a uniform strain.", "The Debye temperature is that of a Debye spectrum with the same mean frequency, and can lie far from the usual one, which rests on the sound waves.", "Wavevectors q are in the reciprocal axes of the conventional cell.", "Our tests of these vibrations against measurement had no crystal with a partly filled 4f shell in the core.", "The remaining notes are on the crystal's structure and ground state.", "Nd is calculated as trivalent, with its 4f electrons held in the core, so their moment and levels are left out. Its PAW file is pslibrary's, regenerated with an added f projector that was set by agreement with VASP.", "The gap in r²SCAN+rVV10 is usually too narrow, but the 4f levels that are left out, above all Pr's and Tb's, can really lie inside a wide gap, and make the real one narrower still."], "structure": {"cell": {"a": 9.672, "c": 20.684}, "sites": [["Nd", "6c", 0, 0, 0.2307], ["H", "18f", 0.0261, 0.8333, 0.6457], ["H", "18f", 0.089, 0.8424, 0.873], ["H", "18f", 0.0706, 0.5682, 0.7875], ["C", "9d", 0.4637, 0, 0], ["C", "18f", 0.0215, 0.3095, 0.3929], ["O", "18f", 0.0112, 0.8289, 0.1477], ["O", "18f", 0.0362, 0.2727, 0.7608], ["O", "18f", 0.0578, 0.4912, 0.2661], ["O", "18f", 0.0561, 0.8566, 0.3191]], "relaxed_in": "r²SCAN+rVV10", "starting_structure": "a measured one from the Crystallography Open Database"}, "values": {"has_imaginary_modes": false, "highest_frequency_cm-1": 3609, "optical_frequencies_at_gamma_cm-1": [48, 48, 67, 69, 69, 88, 94, 94, 94, 108, 108, 110, 125, 125, 134, 134, 141, 142, 153, 157, 157, 163, 163, 175, 175, 178, 186, 189, 206, 206, 209, 209, 210, 221, 228, 228, 252, 260, 260, 261, 272, 272, 304, 304, 322, 326, 326, 364, 375, 375, 385, 385, 390, 417, 450, 450, 453, 465, 465, 465, 478, 478, 503, 505, 530, 530, 591, 591, 591, 631, 631, 632, 633, 635, 635, 644, 656, 669, 669, 679, 679, 697, 708, 724, 724, 737, 737, 756, 756, 762, 825, 825, 833, 833, 835, 836, 848, 848, 864, 864, 884, 884, 887, 888, 918, 999, 999, 999, 1122, 1122, 1125, 1145, 1145, 1163, 1340, 1349, 1349, 1398, 1403, 1403, 1404, 1429, 1429, 1455, 1455, 1456, 1622, 1622, 1624, 1630, 1630, 1651, 1664, 1664, 1664, 1673, 1673, 1695, 2928, 2928, 2940, 2944, 2979, 2979, 3302, 3302, 3321, 3325, 3325, 3329, 3588, 3590, 3590, 3592, 3592, 3594], "highest_longitudinal_frequency_at_gamma_cm-1": 3609, "frequencies_at_zone_boundary_cm-1": {"q = (0, 1/2, 1)": [35, 40, 47, 58, 62, 67, 68, 76, 82, 85, 90, 97, 107, 110, 115, 120, 124, 128, 136, 136, 144, 149, 151, 153, 158, 169, 171, 181, 187, 187, 199, 201, 204, 207, 214, 216, 229, 233, 242, 244, 249, 251, 257, 260, 273, 313, 314, 326, 329, 340, 354, 369, 373, 387, 392, 398, 407, 451, 455, 457, 466, 466, 470, 477, 485, 493, 515, 524, 535, 589, 589, 590, 629, 631, 632, 635, 637, 640, 642, 650, 666, 668, 669, 687, 710, 719, 727, 736, 739, 743, 746, 746, 759, 825, 829, 832, 834, 838, 845, 846, 846, 849, 864, 884, 885, 890, 905, 908, 998, 1000, 1000, 1123, 1128, 1132, 1139, 1154, 1161, 1345, 1349, 1355, 1399, 1403, 1404, 1421, 1422, 1426, 1456, 1458, 1460, 1612, 1622, 1623, 1633, 1641, 1653, 1655, 1662, 1677, 1678, 1688, 1690, 2929, 2938, 2944, 2966, 2971, 2983, 3305, 3312, 3315, 3320, 3337, 3338, 3587, 3589, 3589, 3593, 3600, 3601], "q = (1/2, 0, 1/2)": [47, 53, 53, 54, 60, 70, 71, 74, 82, 89, 92, 102, 102, 103, 113, 115, 117, 128, 131, 140, 142, 149, 156, 159, 162, 164, 171, 176, 187, 188, 198, 202, 205, 207, 210, 220, 221, 236, 240, 243, 251, 252, 261, 267, 268, 310, 316, 325, 328, 333, 345, 372, 378, 380, 396, 409, 410, 451, 453, 457, 461, 466, 467, 478, 492, 497, 514, 523, 536, 588, 591, 591, 630, 633, 633, 634, 636, 640, 642, 650, 666, 670, 673, 684, 709, 714, 724, 732, 736, 743, 746, 758, 759, 825, 830, 832, 833, 838, 841, 844, 849, 851, 864, 882, 888, 892, 902, 910, 999, 1000, 1000, 1123, 1128, 1135, 1139, 1154, 1162, 1345, 1346, 1351, 1401, 1402, 1402, 1422, 1425, 1426, 1456, 1458, 1463, 1608, 1621, 1630, 1640, 1641, 1644, 1654, 1666, 1679, 1680, 1688, 1693, 2929, 2934, 2939, 2966, 2968, 3004, 3304, 3307, 3319, 3321, 3335, 3341, 3588, 3588, 3590, 3592, 3595, 3607], "q = (0, 0, 3/2)": [51, 51, 60, 60, 67, 68, 68, 79, 84, 84, 84, 101, 101, 104, 122, 122, 128, 132, 135, 138, 138, 156, 156, 157, 166, 166, 179, 179, 180, 184, 189, 202, 202, 203, 214, 214, 224, 224, 235, 240, 245, 245, 264, 278, 278, 308, 308, 326, 326, 349, 351, 364, 364, 393, 393, 401, 407, 454, 454, 454, 462, 462, 472, 479, 479, 483, 524, 530, 530, 591, 591, 591, 628, 628, 633, 635, 635, 638, 643, 655, 663, 663, 681, 681, 712, 728, 733, 733, 742, 742, 746, 746, 749, 824, 824, 832, 835, 835, 842, 846, 846, 865, 865, 884, 884, 886, 890, 916, 999, 999, 999, 1123, 1123, 1125, 1146, 1146, 1165, 1348, 1348, 1352, 1398, 1405, 1405, 1412, 1429, 1429, 1454, 1454, 1456, 1608, 1608, 1632, 1644, 1650, 1650, 1658, 1658, 1671, 1673, 1673, 1698, 2928, 2928, 2947, 2972, 2978, 2978, 3312, 3312, 3315, 3315, 3330, 3347, 3587, 3587, 3587, 3596, 3596, 3603]}, "dispersion_cm-1": {"(ζ, 0, 0)": {"ζ = 0": [0, 0, 0, 48, 49, 67, 69, 69, 88, 94, 94, 95, 108, 108, 110, 125, 126, "…", 3590, 3590, 3592, 3594, 3609], "ζ = 3/4*": [38, 50, 54, 57, 60, 70, 72, 79, 84, 86, 87, 95, 99, 111, 119, "…", 3588, 3590, 3594, 3596, 3604], "ζ = 3/2": [35, 40, 47, 58, 62, 67, 68, 76, 82, 85, 90, 97, 107, 110, 115, "…", 3589, 3589, 3593, 3600, 3601]}, "(ζ, ζ, 0)": {"ζ = 0": [0, 0, 0, 48, 49, 67, 69, 69, 88, 94, 94, 95, 108, 108, 110, 125, 126, "…", 3590, 3590, 3592, 3594, 3609], "ζ = 1/3*": [38, 50, 55, 56, 63, 65, 73, 74, 84, 87, 90, 99, 99, 105, 117, "…", 3588, 3590, 3592, 3599, 3603], "ζ = 1/2": [35, 40, 47, 58, 62, 67, 68, 76, 82, 85, 90, 97, 107, 110, 115, "…", 3589, 3589, 3593, 3600, 3601]}, "(0, 0, ζ)": {"ζ = 0": [0, 0, 0, 48, 48, 67, 69, 69, 88, 94, 94, 94, 108, 108, 113, 125, 125, 134, 134, 142, 144, 157, 157, 159, "…", 3347, 3588, 3590, 3590, 3592, 3592, 3602], "ζ = 3/4*": [36, 38, 46, 48, 56, 68, 69, 70, 88, 89, 90, 100, 106, 106, 118, "…", 3587, 3588, 3594, 3595, 3602], "ζ = 3/2": [51, 51, 60, 60, 67, 68, 68, 79, 84, 84, 84, 101, 101, 104, 122, 122, 128, 132, 135, 138, 138, 156, 156, "…", 3347, 3587, 3587, 3587, 3596, 3596, 3603]}}, "density_of_states": {"bin_width_cm-1": 200, "percent_of_modes": [20, 15, 10, 13, 11, 4, 2, 5, 8, 0, 0, 0, 0, 0, 4, 0, 4, 3, 1]}, "mean_frequency_cm-1": 955, "mean_frequency_by_element_cm-1": {"Nd": 147, "H": 1668, "C": 964, "O": 485}, "debye_temperature_of_the_mean_frequency_K": 1832, "widest_gap_cm-1": 1225, "branch_groups": [{"branches": 45, "range_cm-1": [0, 280], "kinetic_energy_percent": {"O": 76, "Nd": 12}}, {"branches": 12, "range_cm-1": [303, 418], "kinetic_energy_percent": {"O": 84}}, {"branches": 12, "range_cm-1": [449, 537], "kinetic_energy_percent": {"O": 68, "H": 24}}, {"branches": 3, "range_cm-1": [588, 592], "kinetic_energy_percent": {"C": 58, "O": 34}}, {"branches": 12, "range_cm-1": [628, 688], "kinetic_energy_percent": {"H": 49, "O": 39, "C": 12}}, {"branches": 9, "range_cm-1": [697, 762], "kinetic_energy_percent": {"H": 86, "O": 10}}, {"branches": 10, "range_cm-1": [824, 868], "kinetic_energy_percent": {"H": 40, "C": 33, "O": 27}}, {"branches": 5, "range_cm-1": [881, 918], "kinetic_energy_percent": {"H": 53, "O": 36, "C": 11}}, {"branches": 3, "range_cm-1": [998, 1000], "kinetic_energy_percent": {"C": 74, "O": 17}}, {"branches": 6, "range_cm-1": [1122, 1165], "kinetic_energy_percent": {"C": 69, "O": 29}}, {"branches": 3, "range_cm-1": [1340, 1355], "kinetic_energy_percent": {"O": 48, "C": 45}}, {"branches": 6, "range_cm-1": [1397, 1430], "kinetic_energy_percent": {"H": 74, "C": 14, "O": 12}}, {"branches": 3, "range_cm-1": [1454, 1463], "kinetic_energy_percent": {"C": 54, "O": 33, "H": 13}}, {"branches": 12, "range_cm-1": [1608, 1702], "kinetic_energy_percent": {"H": 48, "C": 35, "O": 17}}, {"branches": 6, "range_cm-1": [2927, 3012], "kinetic_energy_percent": {"H": 93}}, {"branches": 6, "range_cm-1": [3302, 3347], "kinetic_energy_percent": {"H": 94}}, {"branches": 6, "range_cm-1": [3586, 3609], "kinetic_energy_percent": {"H": 94}}], "zero_point_energy_meV_per_atom": 177.6, "vibrational_free_energy_meV_per_atom": {"50 K": 177, "100 K": 176, "200 K": 170, "298 K": 159, "600 K": 101, "1000 K": -16}, "vibrational_entropy_J_per_K_mol_atoms": {"50 K": 1.3, "100 K": 3.8, "200 K": 8.7, "298 K": 12.9, "600 K": 23.2, "1000 K": 32.9}, "isochoric_heat_capacity_J_per_K_mol_atoms": {"50 K": 2.3, "100 K": 5.1, "200 K": 9.1, "298 K": 12.1, "600 K": 17.4, "1000 K": 20.5}, "isochoric_specific_heat_at_298_K_J_per_g_K": 0.801, "mean_on_site_force_constant_N_per_m": {"Nd": 266, "H": 245, "C": 823, "O": 482}, "rms_displacement_along_one_axis_at_298_K_Å": {"Nd": 0.09, "H": 0.186, "C": 0.107, "O": 0.15}, "rms_displacement_along_one_axis_at_0_K_Å": {"Nd": 0.034, "H": 0.137, "C": 0.055, "O": 0.072}, "rms_displacement_by_axis_at_298_K_Å": {"Nd": {"c": 0.088, "perpendicular to c": 0.091}, "H": {"c": 0.185, "perpendicular to c": 0.186}, "C": {"c": 0.107, "perpendicular to c": 0.108}, "O": {"c": 0.153, "perpendicular to c": 0.149}}}, "ground_state": {"method": "r²SCAN+rVV10", "program": "our DFT code", "energy_above_hull_meV_per_atom": 69, "magnetic_order_without_4f_moments": "none"}, "notes_on_the_results": {"notes": ["For the interpolation, each force constant, apart from the dipoles' part, which is summed by Ewald's method, is shared among its pair's periodic images, with weights that fall as the seventh power of their distance, and the shares are then adjusted to meet Born and Huang's conditions of rotational invariance and zero stress. That leaves the modes at the superlattice's own wavevectors as they were calculated.", "The zone's boundary is listed only where a wave doubles the cell. The softest mode there has 66% of its kinetic energy on O and 25% on Nd, and moves the atoms mostly perpendicular to c. O moves furthest.", "The dispersion's lines are in the reciprocal axes of the conventional cell, and run from Γ up to the wave that doubles the primitive cell. A point with * is interpolated, which is least sure for the lowest branches, and can make a real mode imaginary, or an imaginary one real. At ζ = 0 the longitudinal modes have their shift for that direction. Only the lowest and the highest modes are listed, and … stands for the rest."]}, "run_times": {"this_property": ["Our DFT code, r²SCAN+rVV10 single point, 242 runs: from 11 s (53 atoms, 32 k-points) to 2.2 min (106 atoms, 16 k-points) on 16 vCPUs, summing to 2.5 h.", "Our DFT code, r²SCAN DFPT permittivity and Born charges with their ground state (53 atoms, 3×3×3 k-mesh): 3.5 min on 16 vCPUs (AMD EPYC).", "phonopy, phonon spectrum and thermal properties from given force constants (53 atoms): 15 s on 4 vCPUs (AMD EPYC).", "phonopy, phonon spectrum and thermal properties from given force constants (53 atoms): 2.4 min on 1 vCPU (Intel Xeon).", "phonopy, phonon density of states from given force constants (53 atoms): 22 s on 1 vCPU (Intel Xeon).", "phonopy, phonon dispersion from given force constants (53 atoms): 5 s on 1 vCPU (Intel Xeon).", "Together these used 41 vCPU-hours."]}}